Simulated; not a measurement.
{"formula": "BiNiSc2O6", "space_group": "R3", "property": "altermagnetism and spin splitting", "method": {"name": "r²SCAN+U (U = 2.4 eV on Ni)", "program": "dft", "known_error": "Its classing of a given order agreed with a second analysis for all 137 antiferromagnets in our tests, so it is as sure as the calculated order and structure."}, "notes": ["The values leave out spin–orbit coupling.", "The remaining notes are on the crystal's structure and ground state.", "In our tests on oxides of divalent Mn or Ni, the gap in r²SCAN with a U was mostly too narrow, by up to 1.8 eV.", "r²SCAN+U can choose the wrong magnetic order, or give one to a crystal that really has none."], "structure": {"cell": {"a": 5.413, "c": 14.401}, "sites": [["Bi", "3a", 0, 0, 0], ["Ni", "3a", 0, 0, 0.4884], ["Sc", "3a", 0, 0, 0.2792], ["Sc", "3a", 0, 0, 0.7883], ["O", "9b", 0.0058, 0.6986, 0.886], ["O", "9b", 0.0279, 0.3, 0.389]], "relaxed_in": "r²SCAN+U (U = 2.4 eV on Ni)", "starting_structure": "a calculated one from the Alexandria database"}, "values": {"is_altermagnet": false, "largest_spin_moment_within_a_sphere_μB": 1.69}, "ground_state": {"method": "r²SCAN+U", "program": "dft", "energy_above_hull_meV_per_atom": 114, "magnetic_order": "antiferromagnetic"}, "notes_on_the_results": {"notes": ["In the calculated order, spins are parallel out to 5.41 Å, and opposed in all of the Ni–Ni pairs at 5.73 Å and in all at 7.88 Å. The real crystal's pattern can be another.", "It isn't an altermagnet, since a translation takes one spin's atoms to the other's, which makes the two spins' bands the same at every k-point. None of the orders that were searched is one."]}}